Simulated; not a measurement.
{"formula": "ZnCr2O4", "space_group": "Fd-3m", "property": "the electronic and static permittivities, Born charges and optical vibrations at Γ", "method": {"name": "the dielectric response, starting from the crystal as relaxed in r²SCAN0", "program": "our DFT code", "run_in": "PBEsol+U", "as_run": ["Perturbation theory here doesn't take r²SCAN0 with spin, so the crystal was relaxed again in PBEsol+U, with a U of 2.8 eV on Cr. Its cell is then 1.0% larger, and its gap on the k-mesh is 2.73 eV."], "in_general": "Perturbation theory gives the electronic permittivity and Born charges, without dispersion corrections. Where it can't take the ground state's functional, the crystal is relaxed in another. Harmonic vibrations give the ions' part. Against measurements, r²SCAN's electronic permittivity was typically 5% off (HSE06's 2%), at worst 31% high or 66% low, and the top frequency 3%. Across 120 crystals, r²SCAN's static permittivity was typically 4% off below 20, and 21% above. Our DFT code gives the electrons' response and force constants. A repeat uses VASP. Our own scripts take slopes where VASP gives only forces or Berry phases, impose symmetry and sum rules, find the modes, and apply Gonze and Lee's formulas.", "caveats": ["In our tests on other crystals, without a U, PBEsol's electronic permittivity was typically 10% above measurement, and more at narrow gaps."]}, "notes": ["Perturbation theory here doesn't take r²SCAN0 with spin, so the crystal was relaxed again in PBEsol+U, with a U of 2.8 eV on Cr. Its cell is then 1.0% larger, and its gap on the k-mesh is 2.73 eV. In our tests on other crystals, without a U, PBEsol's electronic permittivity was typically 10% above measurement, and more at narrow gaps.", "Our DFT code calculated the response to a field and the vibrations at Γ by perturbation theory in PBEsol+U, for the relaxed crystal, in its magnetic order and averaged over that order's domains."], "values": {"electronic_permittivity": 5.23, "static_permittivity": 9.9, "refractive_index": 2.287, "birefringence": 0, "lowest_optical_vibration_at_Γ_in_cm⁻¹": 178, "highest_vibration_at_Γ_without_the_longitudinal_shift_in_cm⁻¹": 665, "highest_vibration_at_Γ_with_the_longitudinal_shift_in_cm⁻¹": 686}, "structure": {"origin_choice": 2, "cell": {"a": 8.286}, "sites": [["Zn", "8a", 0.125, 0.125, 0.125], ["Cr", "16d", 0.5, 0.5, 0.5], ["O", "32e", 0.2615, 0.2615, 0.2615]], "relaxed_in": "r²SCAN0", "starting_structure": "a measured one from the Crystallography Open Database"}, "notes_on_the_results": {"notes": ["Electronic permittivity ε∞, with the ions held: 5.23. Well below the gap and above the vibrations, the mean gives a refractive index of 2.287.", "Born charges in e, as means over directions: Zn +2.30, Cr +2.89 (principal values +2.29, +2.29 and +4.10), O −2.02.", "Static permittivity, with the ions free and the cell held: 9.85. Of the 4.62 that the ions add to the mean, 2.98 comes from the vibration at 495 cm⁻¹ (kinetic energy 66% O and 34% Cr), 0.79 from that at 181 cm⁻¹ (56% Zn, 29% Cr and 14% O) and 0.55 from that at 601 cm⁻¹ (77% O and 23% Cr). The polar vibrations' mean frequency, weighted by what each adds and taken over inverse squares, is 339 cm⁻¹.", "Optical vibrations at Γ, without the longitudinal shift, in cm⁻¹: 178 (×3), 181* (×3), 203 (×3), 307 (×2), 355* (×3), 432 (×3), 444, 451 (×2), 464 (×3), 480 (×2), 495* (×3), 498 (×3), 588 (×3), 601* (×3), 640, 665. Those marked * are infrared-active. The lowest one's kinetic energy is 95% Zn, and the highest one's 100% O. With the field that a long polar wave brings, the highest frequency in any direction is 686 cm⁻¹, and that vibration's kinetic energy is 72% O and 26% Cr."]}, "run_times": {"this_calculation": ["Our DFT code, PBEsol+U single point, 2 runs (28 atoms, spin-polarised): 27 s (36 k-points) and 3.4 min (150 k-points) on 4 vCPUs (Intel Xeon).", "Our DFT code, PBEsol+U relaxation (28 atoms, 36 k-points, spin-polarised, 4 steps): 78 s on 16 vCPUs (Intel Xeon).", "Our DFT code, PBEsol+U single point with band energies, 3 runs (28 atoms, 150 k-points, spin-polarised): from 64 s (bands at 65 k-points) to 1.8 min (bands at 19 k-points) on 16 vCPUs (Intel Xeon), summing to 3.9 min.", "Our DFT code, PBEsol+U DFPT Γ-point phonons, permittivity and Born charges with their ground state (28 atoms, 64 k-points, spin-polarised): 23 min on 16 vCPUs (AMD EPYC).", "Together these used 7.8 vCPU-hours."]}}